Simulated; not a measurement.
{"fragment": "Mo(C6H6)2", "formula": "MoC12H12", "covered_by": "Cl*, 10 in the cell, or 6.1 a nm²", "abbreviations": {"C6H6": "benzene, C6H6"}, "face": "tetragonal MoSi₂(112)", "about": "Part of a network of reactions for the thermal atomic layer deposition of MoSi2 on itself. The slab was cut from the crystal at rev-vdW-DF2's lattice (a = 3.215, c = 7.867 Å), and is 8.3 Å thick, with its lowest 57% of atoms held and Si outermost. In rev-vdW-DF2 it had the lowest surface energy of 19 endings of 9 low-index faces that aren't polar, each in its smallest cell, at chemical potentials midway between those of the film's equilibria with its two neighbouring solids. In rev-vdW-DF2's tests of this slab with Cl, CO and an adatom, a finer k-mesh than the energies' moved an energy of adsorption by up to 0.02 eV (1.8%), a wider cell (where the site was the same) by 0.03 eV (2.3%), and more held layers by 0.09 eV (7.4%), where the percentages are of those energies' mean size. Its outer atoms shift off their symmetric places, in patterns that lie within 0.02 eV a cell of one another. The film is taken to be this form of the crystal, though it may grow in another, or be amorphous.", "method": "Plane-wave PAW DFT in our DFT code. rev-vdW-DF2 made the structures and vibrations, from starts that learned potentials proposed, and r²SCAN+rVV10, optB88-vdW and RPBE are single points on those structures. optB88-vdW is close kin to rev-vdW-DF2, so their agreement shows little. RPBE has no dispersion, so it binds large fragments too weakly, to the slab and to each other. A star marks what is adsorbed. Energies are electronic, with no zero-point energy unless they say so. PET-MAD ran with D3 dispersion. The slab is Mo32Si80, with its lowest 64 atoms held, in a cell of 1.65 nm² by 30 Å, with a dipole correction. Its k-mesh is 2×2 shifted for structures and 2×2 shifted for energies, which are extrapolated from a Gaussian smearing of 0.2 eV. Each energy had a search for lower electronic states. rev-vdW-DF2's also tested for a magnet, and the other methods have spin only where it found one. In a bond or a structure the slab's atoms are marked (s) and the layer's (l), and z is from the slab's highest atom under the layer alone. Atoms count as bonded within 1.22 times the sum of their covalent radii plus 0.1 Å, and hollows of different stacking aren't told apart. Wavenumbers are with the slab held still, so by the reduced mass the stretch of a bond to one of its atoms is too low, by up to about half where that atom is much the lighter. The layer is held still too, so the stretch of a heavy atom's bond to one of its light atoms can be several times too low. The layer's copies are spectators, and whatever the equation names is added to them. Every structure has that same count, which stay whole on the slab but are arranged anew, and its energy is taken against the layer alone, as its own search arranged it, which needn't be the lowest way. What is added can squeeze the spectators into the rest of a small cell, which can cost more than on a wide face at this coverage. Only a metal atom that is added, bare or in a complex, may bond to spectators, and not if one of its ligands is their like. Any other bond to one counts as another species, and so as another step. Whether such a layer would form, or last at a process's temperature, isn't tested here.", "the_layer_alone_in_rev-vdW-DF2": {"copies_by_their_bonds": {"Cl to 1 Si": 8, "Cl to 1 Mo and 1 Si": 2}, "it_rebuilds_the_face": "It moves atoms of the slab by up to about 1.4 Å."}, "known_errors": ["Against 9 binding energies of H, O and small molecules on Ru, Rh and Ir, derived from measurements, the mean absolute error was 0.33 eV (29% of the mean size) in rev-vdW-DF2, 0.49 (43%) in r²SCAN+rVV10, 0.33 (29%) in optB88-vdW and 0.29 (25%) in RPBE. In rev-vdW-DF2, all of them were too strong. RPBE's error is mostly that of NH₃ and two alkanes, which it binds too weakly or not at all. In rev-vdW-DF2, 7 differences between them of over 0.2 eV (0.61 on average) were 25% off, and 100% had the right sign. So rev-vdW-DF2 missed our pass mark (0.2 eV and 25%, with differences under 50% off and 85% right in sign). Trends between faces are barely tested. No measured case had a halogen, a precursor or a large ligand, or was on Mo or a compound.", "In all 26 whole reactions that were checked against tabulated enthalpies (of metal halides, carbonyls and RuO₄), all four methods put the way from the gaseous precursor to the film too far uphill, by a mean 1.6 to 1.9 eV a molecule (47% to 57% of the mean size). Their spread doesn't show this error, and how it's shared among the steps is unknown.", "That check is of clean faces. Among spectators only two values were checked, water's binding among O on Ru and CO's barrier to burning among O on Rh (with 0.44 of a layer, against the measured 0.5), and the mean absolute error was 0.18 eV (20% of the mean size) in rev-vdW-DF2, 0.33 (37%) in r²SCAN+rVV10, 0.18 (21%) in optB88-vdW and 0.27 (30%) in RPBE. These are too few for a pass.", "A lower arrangement may exist. A fragment that is no step's reactant has seldom had such a start.", "Of 161 random states and tops on covered faces, a search twice as long from another seed found one lower by over 0.1 eV for 29 (18%), by 1.12 eV at most, and only a higher one for 25. It found one for 1 of the 2 that had none.", "In 14 random cases with no spin in the narrower cells, VASP's r²SCAN+rVV10 gave the saddles' heights over their two ends within 0.008 eV of this program's on average (1.0% of their mean size), and 0.04 eV at worst."], "search": "The learned potential PET-MAD relaxed 112 starts, and then 64 changes to the lowest. The starts brought the free molecule down onto the layer or into a hole in it, or took its poses from the clean face, so a lower form may lie behind a barrier. One more had DFT's state on the clean face, held while the spectators settled. Some were set aside, as one of the slab's atoms left its site (3 starts). Another learned potential relaxed the lowest again. DFT relaxed 6 of the proposed structures.", "reaction": "Mo(C6H6)2(g) → Mo(C6H6)2*", "its_energy_eV": {"covered": {"rev-vdW-DF2": -1.35, "r²SCAN+rVV10": -1.56, "optB88-vdW": -1.56, "RPBE": -0.43, "range": "1.13 eV, 92% of their mean size (0.21 eV without RPBE)", "signs": "agree"}, "clean": {"rev-vdW-DF2": -1.04, "r²SCAN+rVV10": -1.11, "optB88-vdW": -1.15, "RPBE": 0.18}}, "rise_from_the_clean_face_eV": {"rev-vdW-DF2": -0.3, "r²SCAN+rVV10": -0.44, "optB88-vdW": -0.41, "RPBE": -0.61, "range": "0.31 eV, 70% of their mean size (0.14 eV without RPBE)", "signs": "agree"}, "in_rev-vdW-DF2": {"bonded": "it lies clear of the slab", "bonded_on_the_clean_face": "no bond to the slab", "bonds_to_the_slab_Å": "none, and the nearest contact is 3.25 Å", "own_bonds_Å": {"Mo1–C2": 2.29, "Mo1–C4": 2.28, "C2–C4": 1.42, "Mo1–C6": 2.29, "C4–C6": 1.42, "Mo1–C8": 2.29, "C6–C8": 1.42, "Mo1–C10": 2.29, "C8–C10": 1.42, "Mo1–C12": 2.29, "C2–C12": 1.42, "C10–C12": 1.42, "Mo1–C14": 2.27, "Mo1–C16": 2.28, "C14–C16": 1.42, "Mo1–C18": 2.28, "C16–C18": 1.42, "Mo1–C20": 2.28, "C18–C20": 1.42, "Mo1–C22": 2.27, "C20–C22": 1.42, "Mo1–C24": 2.27, "C14–C24": 1.42, "C22–C24": 1.42}, "bader_charge_e": 0.63, "bader_charges_e": {"Mo1": 1.16, "C2": -0.1, "C4": -0.1, "C6": -0.11, "C8": -0.11, "C10": -0.11, "C12": -0.1, "C14": -0.12, "C16": -0.12, "C18": -0.11, "C20": -0.11, "C22": -0.11, "C24": -0.12}, "work_function_eV": {"the_layer_alone": 5.62, "with_it": 3.84}, "moment_of_the_cell_μB": 0.69, "wavenumbers_cm-1": "29 36 46 52 70 71 81 115 119 282 338 342 349 379 380 409 411 453 455 590 590 610 611 618 634 765 768 828 830 844 846 869 871 893 899 923 929 960 965 992 993 995 997 998 1002 1117 1117 1127 1128 1133 1134 1309 1309 1359 1383 1414 1414 1417 1418 1450 1451 1491 1491 3088 3089 3090 3094 3097 3098 3103 3104 3105 3108 3109 3116", "to_the_nearest_spectators_Å": ["H5–Cl(l) 2.86", "H13–Cl(l) 2.89", "H13–Cl(l) 3.05"], "structure_Å": "Mo1 0.00 0.00 4.68; C2 0.61 -0.67 2.58; H3 0.20 -0.28 1.65; C4 -0.02 -1.76 3.23; H5 -0.90 -2.22 2.78; C6 0.47 -2.23 4.48; H7 -0.02 -3.06 4.99; C8 1.59 -1.59 5.08; H9 1.96 -1.94 6.05; C10 2.22 -0.50 4.43; H11 3.07 0.00 4.90; C12 1.73 -0.04 3.18; H13 2.19 0.83 2.70; C14 -0.66 0.69 6.75; H15 -0.28 0.34 7.71; C16 -0.04 1.79 6.09; H17 0.82 2.28 6.55; C18 -0.51 2.22 4.82; H19 -0.02 3.04 4.30; C20 -1.60 1.55 4.20; H21 -1.93 1.85 3.21; C22 -2.22 0.45 4.86; H23 -3.03 -0.09 4.36; C24 -1.75 0.01 6.13; H25 -2.21 -0.85 6.61; Cl(l) -2.77 -0.54 1.43; Cl(l) 0.33 2.66 1.45; Cl(l) 3.96 1.01 0.22"}, "doubts": ["Some of these results are doubtful; see the notes after them."], "notes_on_the_results": {"doubts": ["Mo(C6H6)2*, with the layer, moves an atom of the slab by about 1.35 Å, so it doesn't simply lie on the face as that was cut.", "Mo(C6H6)2* has no bond to the surface, but a Bader charge of +0.63 e in rev-vdW-DF2. The energy of such a transfer of charge depends on the cell's area, and these functionals tend to overstate it."]}, "run_times": ["a search for a fragment's layers with the learned potential PET-MAD (136 atoms): 4,446 s on 16 vCPUs (AMD EPYC).", "anneals by molecular dynamics, and relaxations with a learned potential, and not DFT (122 atoms): 77 s on one shared H100.", "relaxations with a learned potential, and not DFT, 2 runs (122 to 147 atoms): 1 s each on one shared H100.", "rev-vdW-DF2 relaxation of a slab in our DFT code, 10 runs (122 to 147 atoms): 123 to 3,271 s each on 16 vCPUs (AMD EPYC, Intel Xeon).", "rev-vdW-DF2 single point on a slab in our DFT code, with a search for lower electronic states, 4 runs (122 to 147 atoms): 43 to 320 s each on 16 vCPUs (AMD EPYC).", "a search for a fragment's poses with the learned potential PET-MAD (137 atoms): 1,403 s on 16 vCPUs (AMD EPYC).", "a search for a fragment's poses among spectators with the learned potential PET-MAD (147 atoms): 891 s on 16 vCPUs (Intel Xeon).", "a search for spectators' places around a held fragment with the learned potential PET-MAD (147 atoms): 361 s on 16 vCPUs (AMD EPYC).", "r²SCAN+rVV10 single point on a slab in our DFT code, with a search for lower electronic states, 2 runs (122 to 147 atoms): 165 to 814 s each on 16 vCPUs (AMD EPYC, Intel Xeon).", "optB88-vdW single point on a slab in our DFT code, with a search for lower electronic states, 2 runs (122 to 147 atoms): 45 to 379 s each on 16 vCPUs (AMD EPYC, Intel Xeon).", "RPBE single point on a slab in our DFT code, with a search for lower electronic states, 2 runs (122 to 147 atoms): 34 to 218 s each on 16 vCPUs (AMD EPYC, Intel Xeon).", "rev-vdW-DF2 force constants of an adsorbate by finite differences in our DFT code, 5 runs (147 atoms): 1,768 to 3,326 s each on 16 vCPUs (AMD EPYC, Intel Xeon)."]}